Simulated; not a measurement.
{"formula": "C32H34N4O10", "space_group": "P-1", "property": "relaxed structure and formation energy", "method": {"name": "r²SCAN+rVV10", "program": "dft", "known_error": "On molecular and organic crystals with hydrogen in our tests, none with a Hubbard U, it put 14 formation energies 0.1 eV per atom below their measured enthalpies, and made volumes 5% too small, on average. Its competing phases and elements may have used any of our builds. Put on one zero, their energies agreed within 0.13 meV per atom in nine of ten, but about one magnetic run in fifty ended in another state."}, "notes": ["The hull is built from a list of measured and predicted phases of these elements, in the same method. Most of those were relaxed by a learned potential and then loosely by DFT, which in a few left the potential's cell as it was.", "The formation energy leaves out zero-point energy, which matters with so much hydrogen.", "The cohesive energy is relative to free atoms, and not to free molecules.", "An organic compound can lie far above the hull and still keep, since its bonds change only over high barriers.", "The groups are judged by their atoms' distances, and leave out bonds to metals.", "A label such as C1 counts that element's sites, in the structure's order.", "The formation energy is relative to graphite, H₂ molecules, O₂ molecules and N₂ molecules.", "Our list of phases has no other structure of this formula, so none was compared."], "caution": "Some of these results are doubtful; see the notes after them.", "structure": {"cell": {"a": 6.19, "b": 8.468, "c": 14.82, "alpha": 81.41, "beta": 89.58, "gamma": 69.43}, "sites": [["C", "2i", 0.0177, 0.0457, 0.1023], ["C", "2i", 0.0877, 0.6816, 0.9981], ["C", "2i", 0.2131, 0.708, 0.7292], ["C", "2i", 0.2146, 0.5558, 0.7802], ["C", "2i", 0.2615, 0.5931, 0.5168], ["C", "2i", 0.2903, 0.3068, 0.6155], ["C", "2i", 0.33, 0.8413, 0.4091], ["C", "2i", 0.3828, 0.5772, 0.2469], ["C", "2i", 0.3835, 0.4232, 0.2954], ["C", "2i", 0.3766, 0.4237, 0.5543], ["C", "2i", 0.3878, 0.7932, 0.9371], ["C", "2i", 0.3934, 0.6661, 0.4614], ["C", "2i", 0.4173, 0.8819, 0.6341], ["C", "2i", 0.4145, 0.72, 0.6907], ["C", "2i", 0.415, 0.4113, 0.7926], ["C", "2i", 0.4596, 0.0028, 0.6931], ["H", "2i", 0.0518, 0.0473, 0.8611], ["H", "2i", 0.0992, 0.2834, 0.0034], ["H", "2i", 0.0745, 0.7075, 0.2767], ["H", "2i", 0.0535, 0.8174, 0.7174], ["H", "2i", 0.0576, 0.545, 0.8089], ["H", "2i", 0.084, 0.663, 0.5302], ["H", "2i", 0.1531, 0.6632, 0.0687], ["H", "2i", 0.1671, 0.5625, 0.9706], ["H", "2i", 0.2256, 0.4187, 0.3262], ["H", "2i", 0.2533, 0.9484, 0.595], ["H", "2i", 0.319, 0.0452, 0.7388], ["H", "2i", 0.3795, 0.0585, 0.2652], ["H", "2i", 0.4075, 0.91, 0.9029], ["H", "2i", 0.436, 0.8286, 0.1512], ["H", "2i", 0.4708, 0.7631, 1.0053], ["H", "2i", 0.4442, 0.1484, 0.414], ["H", "2i", 0.4724, 0.6893, 0.8983], ["O", "2i", 0.0936, 0.3355, 0.6402], ["O", "2i", 0.1507, 0.9614, 0.4058], ["O", "2i", 0.1956, 0.7236, 0.2374], ["O", "2i", 0.2274, 0.0197, 0.1044], ["O", "2i", 0.4087, 0.2625, 0.8384], ["N", "2i", 0.1448, 0.8171, 0.9438], ["N", "2i", 0.4731, 0.1547, 0.6371]], "relaxed_in": "r²SCAN+rVV10", "before_relaxation": {"source": "a measured one from the Crystallography Open Database", "space_group": "P-1", "cell": {"a": 6.322, "b": 8.53, "c": 15.571, "alpha": 80.93, "beta": 89.67, "gamma": 69.82}, "sites": [["C", "2i", 0.0027, 0.0497, 0.1065], ["C", "2i", 0.0953, 0.686, 0.9914], ["C", "2i", 0.2371, 0.7009, 0.7253], ["C", "2i", 0.2434, 0.5496, 0.7752], ["C", "2i", 0.2671, 0.5877, 0.5153], ["C", "2i", 0.3019, 0.3021, 0.6127], ["C", "2i", 0.326, 0.8381, 0.4108], ["C", "2i", 0.3644, 0.5738, 0.2486], ["C", "2i", 0.371, 0.4212, 0.2974], ["C", "2i", 0.3826, 0.4216, 0.5526], ["C", "2i", 0.391, 0.7999, 0.9364], ["C", "2i", 0.3931, 0.6635, 0.4617], ["C", "2i", 0.4279, 0.8809, 0.6333], ["C", "2i", 0.4303, 0.7176, 0.6881], ["C", "2i", 0.4414, 0.4107, 0.7887], ["C", "2i", 0.473, 0, 0.6874], ["H", "2i", 0.0454, 0.032, 0.8612], ["H", "2i", 0.0659, 0.2824, 0.0086], ["H", "2i", 0.0798, 0.7015, 0.2685], ["H", "2i", 0.102, 0.7924, 0.7167], ["H", "2i", 0.1127, 0.5413, 0.7999], ["H", "2i", 0.1169, 0.6443, 0.5254], ["H", "2i", 0.1558, 0.6676, 0.05], ["H", "2i", 0.1576, 0.5838, 0.9672], ["H", "2i", 0.2395, 0.4119, 0.3208], ["H", "2i", 0.282, 0.9369, 0.6023], ["H", "2i", 0.3547, 0.031, 0.728], ["H", "2i", 0.3848, 0.0576, 0.2792], ["H", "2i", 0.405, 0.9038, 0.9079], ["H", "2i", 0.4336, 0.8069, 0.1577], ["H", "2i", 0.4576, 0.7727, 0.9946], ["H", "2i", 0.4585, 0.1447, 0.4095], ["H", "2i", 0.4672, 0.7104, 0.9047], ["O", "2i", 0.1124, 0.3286, 0.638], ["O", "2i", 0.1486, 0.9533, 0.4064], ["O", "2i", 0.1762, 0.7156, 0.2358], ["O", "2i", 0.2061, 0.0256, 0.1108], ["O", "2i", 0.4378, 0.2627, 0.8356], ["N", "2i", 0.1528, 0.8191, 0.9398], ["N", "2i", 0.4821, 0.1533, 0.6325]]}}, "values": {"formation_energy_eV_per_atom": -0.305, "energy_above_hull_meV_per_atom": 179, "cohesive_energy_eV_per_atom": 4.98, "band_gap_eV": 1.05, "gap_is_direct": false, "least_direct_gap_eV": 1.1, "density_g_per_cm3": 1.47, "volume_Å3_per_atom": 8.98, "magnetic_order": "none", "covalent_groups_of_non_metals_per_formula_unit": {"C3H7NO": 2, "C26H20N2O8": 1}, "dimensions_of_bonding": 0, "is_polar": false, "nearest_neighbours_Å": {"H–O": 0.98, "C–H": 1.08, "C–O": 1.21, "C–N": 1.33, "C–C": 1.38}, "neighbours": {"C1": "1 H at 1.10 Å, 1 O at 1.24 Å and 1 N at 1.33 Å (O–C–N 125°)", "C2 and C11": "3 H at 1.09 to 1.10 Å and 1 N at 1.45 Å", "C3, C4, C5 and C9": "1 H at 1.08 to 1.09 Å and 2 C at 1.38 to 1.40 Å (C–C–C 114 to 121°)", "C6 and C7": "1 O at 1.21 to 1.22 Å, 1 N at 1.38 to 1.40 Å and 1 C at 1.48 to 1.49 Å", "C8 and C15": "1 O at 1.35 to 1.36 Å and 2 C at 1.39 to 1.41 Å", "C10, C12 and C14": "3 C at 1.38 to 1.50 Å", "C13": "2 H at 1.09 and 1.10 Å (108° apart) and 2 C at 1.50 and 1.53 Å (C–C–C 112°)", "C16": "2 H at 1.09 Å (108° apart), 1 N at 1.45 Å and 1 C at 1.53 Å (N–C–C 111°)", "H1, H2, H4, H5, H6, H7, H8, H9, H10, H11, H12, H13, H15, H16 and H17": "1 C at 1.08 to 1.10 Å", "H3 and H14": "1 O at 0.98 to 0.99 Å, facing 1 O at 1.69 to 1.73 Å (O–H···O 158 to 169°)", "O1, O2 and O4": "1 C at 1.21 to 1.24 Å", "O3 and O5": "1 H at 0.98 to 0.99 Å and 1 C at 1.35 to 1.36 Å", "N1 and N2": "3 C at 1.33 to 1.45 Å"}, "lowest_mixture_of_other_formulas": [{"formula": "C", "share_of_atoms": 0.394}, {"formula": "NH3·H2O", "space_group": "Pbca", "share_of_atoms": 0.35, "formation_energy_eV_per_atom": -0.675}, {"formula": "H2O", "space_group": "R-3", "share_of_atoms": 0.225, "formation_energy_eV_per_atom": -1.067, "structure_is_from": "the Materials Project"}, {"formula": "CH4", "space_group": "I-43m", "share_of_atoms": 0.031, "formation_energy_eV_per_atom": -0.258, "structure_is_from": "the Materials Project"}], "energy_above_that_mixture_meV_per_atom": 179}, "measured": ["Measured at an unlisted temperature: a = 6.322 Å, b = 8.530 Å, c = 15.571 Å, α = 80.93°, β = 89.67° and γ = 69.82° (Singh and Baruah, Crystal Growth & Design, 2011; COD 4500247). The relaxed volume is 7.6% smaller. In the measured cell, the relaxed fractional coordinates put every atom but H within 0.20 Å of its measured place, and every H within 0.37 Å. A measured place of H is often rough, above all where it was found with X-rays, which hardly see H and put it too near the atom that it is bonded to."], "notes_on_the_results": {"notes": ["DFT reaches this structure both by itself and after a learned potential has taken the relaxation's first steps. No distortion of lower symmetry was looked for, except any that an order of spins or orbitals brings, so the crystal may be unstable against one.", "Its volume ends 8% smaller than in the measured structure from which it began. The calculation leaves out thermal and zero-point expansion.", "The strongest bonds, judged by their lengths, form separate C₂₆H₂₀O₈N₂ and C₃H₇ON groups, and the shortest contact between those is H–O at 1.69 Å. That joins two of one kind of part, and not parts of different kinds. Between atoms other than H it is O–O at 2.66 Å.", "No moments survive from a start with parallel spins.", "The band gap is indirect, from Γ to the zone-boundary point k = (0.5, 0.5, 0). The least direct gap lies at the zone-boundary point k = (0.5, 0.5, 0). Here k is in the reciprocal axes of the conventional cell.", "In our tests on crystals of molecules, so narrow a gap in r²SCAN+rVV10 was typically 25 to 40% narrower than HSE06's, which may itself be too narrow."]}, "run_times": {"relaxation_and_ground_state": ["The learned potential PET-MAD, first guess at the structure, which DFT may not use (80 atoms): 61 s on 4 vCPUs (AMD EPYC).", "r²SCAN+rVV10 single point, 2 runs (80 atoms, 18 k-points, spin-polarised): 29 s each on 16 vCPUs (Intel Xeon).", "r²SCAN+rVV10 relaxation, 4 runs (80 atoms): from 36 s (30 k-points, 2 steps) to 2.0 min (30 k-points, 15 steps) on 16 vCPUs (Intel Xeon), summing to 4.7 min.", "r²SCAN+rVV10 single point with band energies, 3 runs (80 atoms, 18 k-points): from 26 s (bands at 15 k-points) to 62 s (bands at 44 k-points) on 16 vCPUs (Intel Xeon), summing to 2.1 min.", "Together these used 2.1 vCPU-hours."]}}